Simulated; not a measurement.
{"formula": "NbMo2Se4S2", "space_group": "R3m", "property": "a calculation that gave no result", "of": {"calculation": "a calculation of field gradients", "settings": {"element": "Nb", "spin_orbit": false}}, "method": {"name": "a calculation of field gradients, for the crystal as relaxed in r²SCAN+rVV10", "program": "dft"}, "caution": "The crystal's structure or ground state is in some doubt; see the notes after the results.", "structure": {"cell": {"a": 3.321, "c": 57.361}, "sites": [["Nb", "3a", 0, 0, 0], ["Mo", "3a", 0, 0, 0.223], ["Mo", "3a", 0, 0, 0.7766], ["Se", "3a", 0, 0, 0.0812], ["Se", "3a", 0, 0, 0.1387], ["Se", "3a", 0, 0, 0.8609], ["Se", "3a", 0, 0, 0.9185], ["S", "3a", 0, 0, 0.306], ["S", "3a", 0, 0, 0.3606]], "relaxed_in": "r²SCAN+rVV10", "starting_structure": "a calculated one from the Alexandria database"}, "ground_state": {"method": "r²SCAN+rVV10", "program": "dft", "energy_above_hull_meV_per_atom": 6, "magnetic_order": "antiferromagnetic", "kind_of_order_is_decided_in_this_method": false}, "notes_on_the_results": {"notes": ["The electrons settled in another state when they were calculated again.", "The remaining notes are on the crystal's structure and ground state.", "The crystal's relaxation began in space group P3m1 with 9 atoms in the primitive cell, and didn't keep that symmetry.", "The magnetic order is undecided, since the lowest states are too close to rank with confidence. DFT often gives a metal weak moments that the real one lacks, so this one's may not be real."]}, "run_times": {"this_calculation": ["r²SCAN+rVV10 single point with electric field gradients, 2 runs (18 atoms, 540 k-points, spin-polarised): 5.2 to 5.8 min each on 16 vCPUs (AMD EPYC)."]}}